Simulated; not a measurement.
{"material": "Pm-3m ZrIr₃(100) on Cmcm ZrSi(010)", "family": "joints between two conductors", "design": {"substrate": "ZrSi", "film": "ZrIr3", "fit": 1}, "method": "One abrupt interface between two stoichiometric slabs in vacuum, at 0 K, with the film strained to the substrate. Indices are on the axes of each space group's standard setting. Each crystal was relaxed beforehand in r²SCAN+rVV10 in VASP. The learned potential PET-MAD ranked its faces and endings, and with D3 chose the arrangement, and but for magnetic metals and some other magnets set the film's thinning and inner displacements and each slab's far face, which DFT holds as they are. r²SCAN+rVV10 in our DFT code (PAW, 480 eV, dipole correction) relaxed up to 6 Å on each side of the interface, and the same atoms of each slab alone, for up to three pairs of endings. The values are those of the pair with the highest work of separation less the cost of its two cuts, which is the potential's less what the bare slabs gain in DFT.", "check_against_measurements": {"summary": "The works were compared with published values for 30 pairs. The 6 pairs of solid elements, whose values rest on estimated surface energies, were 0.27 J/m² off (root mean square), but the 24 of a metal on a carbide, nitride or boride, mostly measured as liquid drops and then raised by 28% (the median by which the solid metals' calculated surface energies exceed their liquids' measured surface tensions), were 1.3 J/m² too high on average, and their differences hardly beat predicting none (1.15 against 1.26 J/m²). The work functions of 41 faces, nearly all of elements, were 0.31 eV off, and 0.11 eV too low on average. Works between other compounds, and the distance, are unchecked. About a fifth of the library was added after this comparison: most of its magnets, ordered alloys and semimetals, every crystal of over 24 atoms, and those with Pr, Nd or a noble gas.", "properties": {"work of separation": {"bar": "missed, with an error in a change of 1.18 J/m², against a bar of 0.45 and 1.44 for predicting no change", "least_change_taken_as_resolved": "1.45 J/m²"}, "contact potential": {"bar": "missed, with an error in a change of 0.41 eV, against a bar of 0.30 and 0.82 for predicting no change", "least_change_taken_as_resolved": "0.45 eV"}}}, "warnings": ["Nothing tests how far the two crystals would react in time, or whether this interface could be grown. Other faces, endings or oxygen contents can give very different values."], "substrate": {"formula": "ZrSi", "space_group": "Cmcm", "lattice_lengths_A": [3.763, 9.933, 3.751], "face": "(010)", "cells_in_the_ending": 1, "outer_planes_before_relaxing": "Si, Zr at 0.7 Å, Zr at 2.7 Å", "on_the_relaxed_bare_face": "each element's outermost atom lies at a depth of 0.0 Å for Si and 0.5 Å for Zr", "bare_work_function_eV": 4.57}, "film": {"formula": "ZrIr3", "space_group": "Pm-3m", "lattice_lengths_A": [3.943, 3.943, 3.943], "face": "(100)", "cells_in_the_ending": 1, "outer_planes_before_relaxing": "Ir₂, ZrIr at 2.0 Å", "on_the_relaxed_bare_face": "each element's outermost atom lies at a depth of 0.0 Å for Ir and 2.0 Å for Zr", "note": "The lattice lengths are the unstrained crystal's, and the bare levels the strained film's.", "bare_work_function_eV": 5.15}, "fit": "1 cell of ZrIr₃(100) on 1 of ZrSi(010), with [001] along [001], in 14.1 Å² and 24 atoms; the film is strained by −4.6% and −4.9% in the plane and +3.9% along its normal", "values": {"work_of_separation_J_per_m2": 6.61, "shortest_distance_across_A": 2.43, "contact_potential_eV": 0.58}, "standard_errors": {}, "definitions": {"work_of_separation_J_per_m2": "The energy to part the interface into two relaxed slabs, with the film still strained.", "shortest_distance_across_A": "The shortest distance between an atom of the substrate and one of the film.", "contact_potential_eV": "The film's work function less the substrate's, on the bare faces that join."}, "search": ["the learned potential PET-MAD, with D3's dispersion, relaxed 32 placings of 2 pairs of endings, and has a work of separation of 6.97 J/m² for this one", "ZrSi ends, before relaxing and in one cell of its face, in Si, Zr at 0.7 Å, Zr at 2.7 Å", "ZrIr₃ ends, before relaxing and in one cell of its face, in Ir₂, ZrIr at 2.0 Å"], "other_endings": [], "bonding": "shortest distance across 2.43 Å (Ir–Si, the film's atom first); contacts within 1.17 times their covalent radii and 0.7 Å of both atoms' shortest: Ir–Si 28.3 per nm² at 2.43–2.44 Å, Ir–Zr 28.3 per nm² at 2.88–2.89 Å", "structure": {"cell_A": [[3.751, 0.0, 0.0], [0.0, 3.763, 0.0], [0.0, 0.0, 38.4]], "symbols": "Si Zr Zr Si Si Zr Zr Si Si Zr Zr Si Zr Ir Ir Ir Zr Ir Ir Ir Zr Ir Ir Ir", "substrate_atoms": 12, "positions_from_the_learned_potential_A": [[0.94, 3.76, 6.64], [2.81, 1.88, 7.16], [0.94, 3.76, 9.34], [2.81, 1.88, 9.94], [0.94, 1.88, 11.5], [2.81, 0.0, 12.18], [0.94, 1.88, 14.25], [2.81, 0.0, 14.93], [0.94, 3.76, 16.46], [2.81, 1.88, 17.13], [0.94, 0.0, 19.23], [2.82, 1.89, 19.9], [0.94, 0.01, 31.76], [2.82, 1.88, 31.62], [2.82, 0.01, 29.64], [0.94, 1.89, 29.64], [0.94, 0.01, 27.58], [2.81, 1.89, 27.6], [2.82, 0.01, 25.55], [0.94, 1.89, 25.55], [0.94, 0.01, 23.53], [2.82, 1.89, 23.49], [2.82, 0.0, 21.44], [0.94, 1.88, 21.44]], "relaxed_positions_A": [[0.94, 3.76, 6.64], [2.81, 1.88, 7.16], [0.94, 3.76, 9.34], [2.81, 1.88, 9.94], [0.94, 1.88, 11.5], [2.81, 0.0, 12.18], [0.94, 1.88, 14.25], [2.81, 0.0, 14.93], [0.94, 3.76, 16.5], [2.81, 1.88, 17.11], [0.94, 0.0, 19.27], [2.81, 1.88, 19.91], [0.94, 0.0, 31.83], [2.82, 1.88, 31.7], [2.82, 0.0, 29.71], [0.94, 1.88, 29.71], [0.94, 0.0, 27.65], [2.81, 1.88, 27.67], [2.81, 0.0, 25.6], [0.94, 1.88, 25.6], [0.94, 0.0, 23.57], [2.81, 1.88, 23.48], [2.81, 0.0, 21.47], [0.94, 1.88, 21.46]], "largest_force_eV_per_A": 0.007}, "run_times": ["structure search with the learned potential PET-MAD and D3 (24 atoms): 135 s on 16 vCPUs (Intel Xeon).", "r²SCAN+rVV10 relaxation of a slab in our DFT code, 3 runs (12 to 24 atoms): 32 to 142 s each on 16 vCPUs (AMD EPYC, Intel Xeon).", "r²SCAN+rVV10 single point of a slab in our DFT code, 3 runs (12 to 24 atoms): 9 to 66 s each on 16 vCPUs (AMD EPYC, Intel Xeon)."]}